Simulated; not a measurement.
{"formula": "Bi2S3", "space_group": "R-3c", "property": "phonon spectrum", "method": {"name": "harmonic phonons by finite displacements in r²SCAN+rVV10", "program": "The DFT code for the forces and phonopy 4.13 for the interpolation, with our own scripts for the force constants and sums", "known_error": "In our tests of r²SCAN on insulators without moments, the highest optical frequency at Γ, without any longitudinal shift, was typically 1.3% from the measured one (91 crystals) and the entropy at 298 K 1.2% (62), with nine in ten within about 6 and 4%, but one soft polar mode was 30% too low."}, "notes": ["The force constants are from frozen waves at 4 distinct wavevectors, on a superlattice that is at least 14 Å across.", "The LO–TO splitting is from Born charges and ε∞ found by perturbation theory with r²SCAN.", "The sums over the modes are given whether or not the crystal survives to each temperature, and leave out anharmonicity and thermal expansion.", "An instability between the calculated wavevectors could be missed, as could a weak one to a uniform strain.", "The Debye temperature is that of a Debye spectrum with the same mean frequency, and can lie far from the usual one, which rests on the sound waves.", "Wavevectors q are in the reciprocal axes of the conventional cell.", "The vibrations are calculated without spin–orbit coupling, which can shift them with such heavy atoms.", "The remaining notes are on the crystal's structure and ground state.", "Without spin–orbit coupling, the gap in r²SCAN+rVV10 of a compound of Pb, Bi or Po can be far wider than the real one, as it is in PbTe and Bi₂Te₃.", "With spin–orbit coupling a gap in r²SCAN+rVV10 is usually too narrow, so it needn't be nearer the real one than the gap without."], "caution": "Some of these results are doubtful; see the notes after them.", "structure": {"cell": {"a": 7.13, "c": 18.655}, "sites": [["Bi", "12c", 0, 0, 0.1493], ["S", "18e", 0.2929, 0, 0.25]], "relaxed_in": "r²SCAN+rVV10", "starting_structure": "a calculated one from the Open Quantum Materials Database"}, "values": {"has_imaginary_modes": false, "highest_frequency_cm-1": 296, "optical_frequencies_at_gamma_cm-1": [44, 44, 46, 51, 51, 65, 104, 104, 108, 125, 126, 127, 127, 136, 136, 148, 148, 155, 179, 183, 183, 251, 251, 252, 252, 282, 294], "frequencies_at_zone_boundary_cm-1": {"q = (1/2, 0, 1/2)": [22, 22, 37, 37, 41, 41, 82, 82, 92, 92, 102, 102, 108, 108, 128, 128, 133, 133, 193, 193, 214, 214, 220, 220, 231, 231, 257, 257, 278, 278], "q = (0, 1/2, 1)": [27, 33, 38, 38, 42, 45, 48, 51, 78, 84, 92, 92, 105, 118, 122, 130, 133, 141, 142, 147, 174, 178, 189, 196, 243, 252, 263, 277, 284, 286], "q = (0, 0, 3/2)": [36, 36, 36, 36, 40, 40, 88, 88, 92, 92, 92, 92, 103, 103, 128, 128, 128, 128, 212, 212, 212, 212, 224, 224, 224, 224, 250, 250, 285, 285]}, "dispersion_cm-1": {"(ζ, 0, 0)": {"ζ = 0": [0, 0, 0, 44, 44, 45, 51, 65, 68, 104, 104, 108, 125, 126, 127, 127, 136, 147, 148, 155, 179, 183, 183, 249, 251, 251, 252, 274, 282, 294], "ζ = 3/4*": [23, 32, 39, 41, 44, 48, 53, 80, 88, 89, 98, 109, 112, 120, 126, 130, 135, 137, 149, 180, 202, 205, 219, 227, 229, 234, 249, 268, 279, 292], "ζ = 3/2": [27, 33, 38, 38, 42, 45, 48, 51, 78, 84, 92, 92, 105, 118, 122, 130, 133, 141, 142, 147, 174, 178, 189, 196, 243, 252, 263, 277, 284, 286]}, "(ζ, ζ, 0)": {"ζ = 0": [0, 0, 0, 44, 44, 45, 51, 65, 68, 104, 104, 108, 125, 126, 127, 127, 136, 147, 148, 155, 179, 183, 183, 249, 251, 251, 252, 274, 282, 294], "ζ = 1/3*": [23, 31, 32, 34, 40, 54, 55, 70, 89, 96, 101, 106, 112, 120, 129, 132, 136, 139, 146, 177, 178, 191, 200, 213, 232, 233, 261, 270, 283, 290], "ζ = 1/2": [27, 33, 38, 38, 42, 45, 48, 51, 78, 84, 92, 92, 105, 118, 122, 130, 133, 141, 142, 147, 174, 178, 189, 196, 243, 252, 263, 277, 284, 286]}, "(0, 0, ζ)": {"ζ = 0": [0, 0, 0, 44, 44, 45, 51, 51, 65, 104, 104, 125, 126, 127, 127, 136, 136, 148, 148, 152, 179, 183, 183, 251, 251, 252, 252, 275, 282, 294], "ζ = 3/4*": [22, 22, 42, 43, 43, 44, 68, 72, 72, 105, 105, 108, 117, 117, 118, 119, 140, 140, 168, 168, 194, 194, 214, 244, 244, 245, 245, 271, 277, 295], "ζ = 3/2": [36, 36, 36, 36, 40, 40, 88, 88, 92, 92, 92, 92, 103, 103, 128, 128, 128, 128, 212, 212, 212, 212, 224, 224, 224, 224, 250, 250, 285, 285]}}, "density_of_states": {"bin_width_cm-1": 20, "percent_of_modes": [1, 11, 10, 5, 7, 11, 14, 4, 4, 6, 5, 6, 5, 5, 6]}, "mean_frequency_cm-1": 140, "mean_frequency_by_element_cm-1": {"Bi": 71, "S": 185}, "debye_temperature_of_the_mean_frequency_K": 268, "widest_gap_cm-1": 0, "zero_point_energy_meV_per_atom": 26.0, "vibrational_free_energy_meV_per_atom": {"50 K": 24, "100 K": 18, "200 K": -8, "298 K": -46, "600 K": -203, "1000 K": -472}, "vibrational_entropy_J_per_K_mol_atoms": {"50 K": 7.9, "100 K": 17.6, "200 K": 31.7, "298 K": 40.9, "600 K": 57.9, "1000 K": 70.6}, "isochoric_heat_capacity_J_per_K_mol_atoms": {"50 K": 10.3, "100 K": 17.6, "200 K": 22.5, "298 K": 23.8, "600 K": 24.6, "1000 K": 24.8}, "isochoric_specific_heat_at_298_K_J_per_g_K": 0.231, "mean_on_site_force_constant_N_per_m": {"Bi": 86, "S": 73}, "rms_displacement_along_one_axis_at_298_K_Å": null, "rms_displacement_along_one_axis_at_0_K_Å": null, "rms_displacement_by_axis_at_298_K_Å": null}, "measured": ["Measured on Bi2S3 (Pnma): heat capacity 122.2 J/(mol K), or 24.44 J/(K·mol of atoms) (298.15 K, evaluated compilation).", "Measured on Bi2S3 (Pnma): heat capacity 122.2 J/(mol K) (298 K).", "Measured on Bi2S3 (Pnma): standard entropy 200.4 J/(mol K) (298.15 K, evaluated compilation)."], "ground_state": {"method": "r²SCAN+rVV10", "program": "dft", "energy_above_hull_meV_per_atom": 62, "magnetic_order": "none"}, "notes_on_the_results": {"notes": ["No mode is imaginary at the wavevectors that were calculated. Between them the interpolation dips to 10i cm⁻¹ in a few modes, which is probably its own error. Calculated directly at q = (1/5, 1/5, 0), where it gave 10i, the lowest mode is 23 cm⁻¹.", "The optical frequencies at Γ are without the shift of the longitudinal modes, which takes none above the highest.", "The zone's boundary is listed only where a wave doubles the cell. The softest mode there has 79% of its kinetic energy on Bi and 21% on S. S moves furthest.", "The spectrum has no gap wider than 6 cm⁻¹.", "The displacements are unsettled and may be far off, and the sums at 50 to 200 K are less sure than the rest, since they rest on the longest waves, which the interpolation makes too soft.", "The dispersion's lines are in the reciprocal axes of the conventional cell, and run from Γ up to the wave that doubles the primitive cell. A point with * is interpolated, which is least sure for the lowest branches, and can make a real mode imaginary. At ζ = 0 the longitudinal modes have their shift for that direction. Here the interpolation may well make the lowest modes too soft.", "The remaining notes are on the crystal's structure and ground state.", "The crystal lies 62 meV per atom above another structure of this formula, a measured one (COD 9003474) in space group Pnma."]}, "run_times": {"this_property": ["r²SCAN+rVV10 single point, 2 runs (10 atoms): 8 s (128 k-points) and 10 s (100 k-points) on 4 vCPUs (AMD EPYC).", "r²SCAN+rVV10 single point, 33 runs: from 10 s (10 atoms, 128 k-points) to 2.7 min (50 atoms, 20 k-points) on 16 vCPUs, summing to 21 min.", "r²SCAN DFPT permittivity and Born charges with their ground state (10 atoms, 4×4×4 k-mesh, 6×6×6 k-mesh for the density and further k-points of its own for the field's response): 25 s on 16 vCPUs (Intel Xeon).", "phonopy, phonon spectrum and thermal properties from given force constants (10 atoms): 2 s on 4 vCPUs (AMD EPYC).", "phonopy, phonon density of states from given force constants (10 atoms): 2 s on 4 vCPUs (AMD EPYC).", "phonopy, phonon dispersion from given force constants (10 atoms): 2 s on 4 vCPUs (AMD EPYC).", "Together these used 5.8 vCPU-hours."]}}